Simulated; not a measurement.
{"material": "amorphous SiO₂/largely crystalline HfO₂ with an oxide layer of 50% Mg and 50% W", "family": "dipole layers between amorphous silica and largely crystalline hafnia", "design": {"dopant": "Mg", "codopant": "W", "share": 50}, "added_cations_1e14_per_cm2": {"Mg": 3.63, "W": 3.63}, "method": "Learned potentials made this structure. NEP89 quenched the two films, and PET-MAD relaxed them, and then, with every mass set to 25 u, melted the middle of the stack at 5000 K, held it at 3200 K for 4.5 ps, cooled it to 1400 K in 9 ps and then to 100 K, and relaxed it. r²SCAN at 500 eV (PAW, Γ point, dipole correction) then relaxed it for up to 12 steps, towards 0.12 eV/Å. Atoms tagged 0 stayed where the potentials put them, and those tagged 2 moved as one body. The undoped stacks' and crystalline oxides' values were calculated beforehand in the DFT code, with the same PAW files. A threshold shift is the vacuum step of a blank, which is the same stack with a layer of HfO₂, less this stack's.", "check_against_measurements": "This method missed its check: for six elements, differences between mean shifts were 0.32 V off, where 0.25 was allowed and predicting no change gives 0.44. That supports a large change's direction, and not its size. The other quantities are unchecked. No measured shift was compared for W.", "limits": "There is no silicon channel, gate metal or fixed charge, and the layer was put at the interface by hand. The potentials have no explicit long-range electrostatics. PET-MAD's energies favour large dipoles more than r²SCAN's do, so it probably exaggerates differences between layers. The slab's free faces can set its gap. The melt's height is fixed by an assumed volume for each oxide, which the added thickness mostly repeats.", "note": "This is one small glass. Its step scatters from glass to glass by 0.6 to 1.2 V, depending on the layer, so only the mean of many is a prediction. A state's shares are as the DFT code divides it among the atoms, and another division would give other shares.", "zero_of_the_shifts": "The blank only adds HfO₂ to HfO₂, which should shift nothing, yet its vacuum step lies 0.26 ± 0.05 V from that of the stack with no layer, for an unknown cause. So the zero of these shifts is unsure by about that much, and those from the blank were mostly more negative than the measured ones. This layer's mean shift is negative from the blank and positive from the stack with no layer, so the calculation doesn't show which way it moves a threshold.", "threshold_shift_of_all_cells_V": {"mean": -0.218, "standard_error": 0.084, "cells": 128, "mean_from_the_stack_with_no_layer": 0.047}, "r2SCAN": {"vacuum_step_hafnia_less_silica_eV": -1.258, "slab_gap_eV": 3.112, "highest_filled_state_shares": {"Si": 0.04, "O": 0.94, "Hf": 0.0, "Mg": 0.01, "W": 0.0}, "lowest_empty_state_shares": {"Si": 0.02, "O": 0.4, "Hf": 0.0, "Mg": 0.0, "W": 0.57}, "threshold_shift_V": 0.637, "largest_force_left_eV_per_angstrom": 0.225, "dopants": {"Mg": {"effective_coordination_number": 4.05, "oxygen_bond_angstrom": 2.023, "share_of_its_oxygens_on_Si": 0.38, "share_of_its_oxygens_on_Hf": 0.44}, "W": {"effective_coordination_number": 3.99, "oxygen_bond_angstrom": 1.797, "share_of_its_oxygens_on_Si": 0.35, "share_of_its_oxygens_on_Hf": 0.18}}, "Si_O_Si_bridges": 42, "oxygens_on_one_Si": 12, "O_O_bonds": 0}, "structure_from_the_learned_potentials": {"cell_angstrom": [10.5, 10.5, 30.0], "elements": "Si O O Si Si O O O O Si O O O Si O Si O Si O O O O Si O Si Si Si Si O O Si O O O Si Si Si Si O O O O Si O O O Si O O O O O O O O Si O O O O O O O O O Si O Si O Si O Si O O O Hf O O Hf O Hf Hf Hf O O Hf Hf O Hf O O O Hf O Hf O O O O O Hf Hf O O Hf O Hf O O O O O O Hf Hf O O Hf O O O O O Hf O Hf O O O Hf O Hf O O O Hf Hf O O Hf O O O O O Mg W O O O Mg O O O O Mg O O O W O W O W O Mg O O", "tags": "011110101110101011011100011100110011010010000101001111111101111000100001212211212121211222211211112122212211112111122122121122222212211212112121111111111111111111111111", "positions_angstrom": [[6.169, 8.598, 8.747], [1.301, 10.304, 11.415], [9.803, 3.127, 10.062], [10.282, 9.961, 10.953], [8.844, 5.497, 13.433], [3.147, 6.063, 6.988], [3.457, 6.84, 13.881], [7.966, 6.501, 6.244], [5.554, 8.187, 10.164], [10.395, 7.937, 12.845], [6.962, 1.474, 16.423], [3.481, 0.656, 8.407], [6.939, 4.443, 16.485], [1.668, 5.991, 7.678], [6.923, 9.631, 12.046], [1.436, 3.488, 6.379], [2.009, 0.0, 14.122], [2.44, 10.258, 12.6], [7.749, 8.847, 8.938], [0.768, 2.865, 15.434], [5.052, 1.295, 10.408], [3.16, 6.477, 11.359], [9.06, 3.06, 6.724], [9.16, 4.525, 7.369], [2.323, 1.757, 8.595], [10.313, 3.902, 11.397], [6.355, 5.174, 15.236], [1.674, 6.283, 10.744], [2.502, 4.258, 5.366], [5.231, 5.897, 5.588], [8.795, 7.875, 9.644], [9.089, 4.827, 11.962], [0.892, 1.212, 9.117], [1.892, 6.64, 9.158], [6.564, 8.214, 11.488], [10.17, 3.099, 14.212], [6.396, 6.218, 6.732], [3.915, 7.455, 12.39], [6.425, 4.864, 7.669], [9.197, 1.808, 7.758], [9.212, 7.057, 13.466], [5.918, 7.503, 7.587], [6.14, 3.351, 7.092], [2.119, 2.193, 7.043], [5.834, 2.175, 8.161], [2.868, 2.637, 9.895], [3.899, 4.96, 6.015], [3.388, 8.978, 12.282], [10.445, 3.09, 5.784], [4.702, 3.563, 6.343], [0.623, 7.188, 11.596], [3.309, 1.145, 12.322], [1.102, 4.78, 10.944], [0.248, 2.934, 12.669], [5.533, 7.342, 12.461], [3.84, 2.114, 11.099], [4.264, 3.311, 12.127], [9.332, 0.656, 10.376], [7.493, 2.953, 6.209], [7.328, 5.388, 13.965], [7.946, 7.383, 10.967], [10.138, 8.768, 9.873], [0.144, 8.117, 16.184], [9.209, 6.753, 8.576], [0.376, 6.528, 6.757], [5.028, 0.92, 8.826], [9.653, 9.36, 12.354], [9.854, 1.72, 9.24], [5.696, 10.062, 8.326], [9.309, 6.097, 7.127], [1.32, 4.409, 7.738], [0.722, 3.6, 16.904], [7.356, 10.085, 22.817], [7.328, 5.872, 18.941], [2.103, 2.349, 24.582], [5.607, 3.721, 23.107], [9.343, 3.416, 20.745], [0.264, 0.43, 19.126], [3.858, 6.304, 24.21], [2.067, 8.639, 20.985], [2.106, 3.719, 23.109], [5.514, 9.843, 19.321], [9.106, 8.971, 23.11], [2.818, 7.43, 16.656], [5.609, 5.159, 24.633], [7.264, 1.981, 20.503], [0.394, 7.14, 20.542], [7.355, 7.559, 22.625], [0.358, 6.306, 24.21], [0.354, 7.558, 22.625], [9.106, 7.6, 24.583], [5.537, 8.651, 21.01], [2.049, 9.824, 19.237], [5.608, 10.409, 24.632], [8.956, 4.698, 19.211], [5.486, 0.894, 20.71], [3.716, 0.672, 18.756], [9.019, 0.913, 20.839], [2.104, 7.599, 24.585], [1.048, 8.305, 13.872], [2.106, 8.97, 23.111], [7.358, 6.306, 24.209], [3.851, 7.558, 22.626], [3.96, 5.856, 18.866], [0.357, 1.056, 24.207], [0.356, 10.084, 22.819], [0.372, 1.874, 20.56], [5.598, 6.106, 20.784], [3.799, 8.645, 19.08], [9.079, 6.116, 20.751], [0.353, 2.308, 22.623], [9.654, 3.71, 17.408], [2.134, 0.809, 20.756], [2.336, 4.638, 19.075], [7.349, 7.226, 20.554], [9.106, 10.409, 24.633], [3.85, 2.308, 22.624], [5.652, 4.68, 19.322], [0.358, 4.835, 22.82], [2.107, 10.408, 24.634], [2.006, 3.374, 20.757], [5.604, 2.351, 24.578], [2.173, 6.066, 20.653], [3.85, 7.246, 20.516], [2.109, 5.158, 24.634], [3.857, 1.057, 24.208], [9.104, 2.351, 24.579], [3.857, 4.834, 22.82], [5.604, 7.6, 24.581], [9.107, 3.722, 23.107], [7.294, 9.621, 14.92], [7.357, 1.057, 24.206], [3.856, 10.084, 22.82], [7.282, 8.622, 19.199], [7.304, 3.354, 19.052], [5.606, 8.972, 23.109], [3.799, 2.008, 20.434], [7.352, 2.31, 22.622], [5.587, 3.438, 20.974], [8.975, 9.922, 19.375], [9.108, 5.159, 24.633], [9.21, 8.637, 20.952], [7.358, 4.836, 22.817], [0.62, 8.276, 18.89], [9.931, 10.482, 15.01], [8.141, 2.971, 16.262], [4.645, 2.622, 13.883], [1.602, 4.973, 17.005], [7.276, 0.582, 19.009], [1.548, 2.728, 18.031], [7.935, 0.07, 13.362], [4.022, 3.362, 18.919], [6.04, 1.648, 13.696], [9.862, 4.714, 14.43], [8.803, 2.325, 14.461], [0.976, 6.88, 17.375], [8.798, 9.803, 17.322], [5.736, 9.544, 17.274], [0.332, 5.604, 19.014], [7.229, 10.242, 16.552], [1.781, 10.263, 16.888], [4.08, 7.537, 15.446], [4.322, 9.18, 15.092], [0.828, 9.566, 15.415], [3.691, 1.993, 15.239], [2.89, 1.429, 17.034], [5.137, 4.23, 14.575], [5.653, 6.584, 15.723]]}, "structure_after_r2SCAN": {"cell_angstrom": [10.5, 10.5, 30.0], "elements": "Si O O Si Si O O O O Si O O O Si O Si O Si O O O O Si O Si Si Si Si O O Si O O O Si Si Si Si O O O O Si O O O Si O O O O O O O O Si O O O O O O O O O Si O Si O Si O Si O O O Hf O O Hf O Hf Hf Hf O O Hf Hf O Hf O O O Hf O Hf O O O O O Hf Hf O O Hf O Hf O O O O O O Hf Hf O O Hf O O O O O Hf O Hf O O O Hf O Hf O O O Hf Hf O O Hf O O O O O Mg W O O O Mg O O O O Mg O O O W O W O W O Mg O O", "tags": "011110101110101011011100011100110011010010000101001111111101111000100001212211212121211222211211112122212211112111122122121122222212211212112121111111111111111111111111", "positions_angstrom": [[6.169, 8.598, 8.747], [1.319, 10.254, 11.436], [9.814, 3.182, 9.92], [10.284, 9.941, 10.981], [8.893, 5.282, 13.38], [3.147, 6.063, 6.988], [3.734, 6.821, 13.991], [7.966, 6.501, 6.244], [5.564, 8.155, 10.149], [10.381, 7.812, 12.78], [7.323, 0.687, 16.345], [3.481, 0.656, 8.407], [6.932, 3.813, 16.248], [1.668, 5.991, 7.678], [6.904, 9.669, 11.962], [1.436, 3.488, 6.379], [2.01, -0.093, 14.14], [2.451, 10.166, 12.618], [7.749, 8.847, 8.938], [0.825, 2.426, 15.078], [5.036, 1.27, 10.411], [3.141, 6.489, 11.456], [9.06, 3.06, 6.724], [9.16, 4.525, 7.369], [2.323, 1.757, 8.595], [10.377, 3.864, 11.271], [6.412, 4.805, 15.129], [1.707, 6.257, 10.741], [2.502, 4.258, 5.366], [5.231, 5.897, 5.588], [8.814, 7.89, 9.635], [9.166, 4.768, 11.862], [0.892, 1.212, 9.117], [1.892, 6.64, 9.158], [6.589, 8.221, 11.458], [10.178, 2.74, 13.953], [6.396, 6.218, 6.732], [3.993, 7.421, 12.471], [6.425, 4.864, 7.669], [9.197, 1.808, 7.758], [9.338, 6.826, 13.517], [5.918, 7.503, 7.587], [6.14, 3.351, 7.092], [2.119, 2.193, 7.043], [5.834, 2.175, 8.161], [2.86, 2.622, 9.903], [3.899, 4.96, 6.015], [3.479, 8.954, 12.323], [10.445, 3.09, 5.784], [4.702, 3.563, 6.343], [0.538, 7.104, 11.473], [3.32, 1.094, 12.359], [1.2, 4.724, 10.908], [0.272, 2.76, 12.424], [5.615, 7.325, 12.44], [3.822, 2.082, 11.102], [4.261, 3.249, 12.13], [9.372, 0.69, 10.432], [7.493, 2.953, 6.209], [7.372, 5.077, 13.851], [7.986, 7.401, 10.97], [10.138, 8.815, 9.83], [0.525, 7.647, 15.971], [9.209, 6.753, 8.576], [0.376, 6.528, 6.757], [5.028, 0.92, 8.826], [9.651, 9.247, 12.338], [9.854, 1.72, 9.24], [5.696, 10.062, 8.326], [9.309, 6.097, 7.127], [1.32, 4.409, 7.738], [0.849, 2.942, 16.621], [7.568, 8.998, 22.597], [7.526, 4.864, 18.738], [2.315, 1.262, 24.362], [5.819, 2.634, 22.887], [9.508, 2.339, 20.534], [0.471, -0.579, 18.905], [4.07, 5.217, 23.99], [2.274, 7.611, 20.756], [2.318, 2.632, 22.889], [5.767, 8.832, 19.132], [9.318, 7.884, 22.89], [3.153, 7.058, 16.6], [5.821, 4.072, 24.413], [7.507, 0.957, 20.252], [0.612, 6.115, 20.317], [7.567, 6.472, 22.405], [0.57, 5.219, 23.99], [0.565, 6.471, 22.405], [9.318, 6.513, 24.363], [5.759, 7.6, 20.804], [2.311, 8.87, 18.997], [5.82, 9.322, 24.412], [9.152, 3.703, 19.042], [5.754, -0.15, 20.525], [4.032, -0.308, 18.598], [9.222, -0.155, 20.611], [2.315, 6.512, 24.365], [1.133, 8.227, 13.67], [2.317, 7.883, 22.891], [7.57, 5.218, 23.989], [4.063, 6.471, 22.406], [4.154, 4.863, 18.639], [0.568, -0.031, 23.987], [0.568, 8.996, 22.599], [0.573, 0.831, 20.356], [5.792, 5.052, 20.556], [4.06, 7.674, 18.908], [9.263, 5.096, 20.572], [0.564, 1.22, 22.403], [9.774, 3.015, 17.119], [2.362, -0.206, 20.512], [2.495, 3.694, 18.873], [7.532, 6.184, 20.342], [9.318, 9.322, 24.413], [4.062, 1.22, 22.404], [5.842, 3.674, 19.049], [0.57, 3.748, 22.6], [2.319, 9.321, 24.414], [2.228, 2.332, 20.524], [5.816, 1.263, 24.358], [2.405, 5.05, 20.476], [4.067, 6.229, 20.3], [2.321, 4.07, 24.414], [4.069, -0.031, 23.988], [9.316, 1.263, 24.359], [4.069, 3.747, 22.6], [5.816, 6.513, 24.361], [9.319, 2.634, 22.887], [7.566, 9.101, 14.63], [7.569, -0.03, 23.986], [4.068, 8.996, 22.6], [7.48, 7.61, 19.012], [7.505, 2.346, 18.799], [5.818, 7.884, 22.889], [4.055, 1.005, 20.226], [7.564, 1.223, 22.402], [5.767, 2.394, 20.71], [9.209, 8.866, 19.138], [9.32, 4.072, 24.413], [9.446, 7.598, 20.717], [7.569, 3.749, 22.597], [0.858, 7.268, 18.65], [10.12, 10.195, 15.496], [8.19, 2.368, 16.026], [4.602, 2.396, 13.846], [1.758, 4.298, 16.804], [7.508, -0.436, 18.739], [1.648, 1.986, 17.708], [7.759, 0.185, 13.334], [4.186, 2.317, 18.614], [6.059, 1.491, 13.685], [9.808, 4.313, 14.322], [8.859, 1.833, 14.126], [1.329, 6.224, 16.974], [8.893, 8.628, 17.101], [5.952, 8.572, 16.962], [0.541, 4.509, 18.957], [7.488, 9.428, 16.34], [2.134, 9.679, 16.848], [4.473, 7.498, 15.547], [4.378, 9.163, 15.115], [1.045, 9.246, 15.4], [3.758, 1.746, 15.254], [3.283, 0.851, 17.038], [5.075, 4.025, 14.489], [5.91, 6.255, 15.659]]}, "run_times": ["melt and quench of 2 cells with the learned potential PET-MAD, 64 runs (168 atoms): 2,163 to 6,279 s each on 4 vCPUs (AMD EPYC, Intel Xeon).", "r²SCAN relaxation, 128 runs (168 atoms): 108 to 1,215 s each on 16 vCPUs (AMD EPYC, Intel Xeon).", "HSE06 single point, 4 runs (168 atoms): 489 to 774 s each on 16 vCPUs (AMD EPYC)."]}